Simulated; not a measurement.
{"formula": "SrAl2O4", "space_group": "P6_3", "property": "large polarons", "method": {"name": "r²SCAN, by Fröhlich's model and Feynman's solution of it, from the band masses, the Born charges and the vibrations at Γ", "program": "dft", "known_error": "In our tests on six simple semiconductors and halides, the electrons' coupling lay within 20% of the value that follows from measurements in five (listed by Devreese, arXiv:cond-mat/0004497) and was half of it in CuCl (whose measured phonon we took from memory), and holes, edges of d or f bands and compounds of Pb, Bi or Po weren't tested."}, "notes": ["Masses are in electron masses, at the polar phonons' energy from each band edge, and α is the Fröhlich coupling. The model leaves out short-range forces, which can trap a carrier whatever its α.", "The remaining notes are on the crystal's structure and ground state.", "A real form can lie above another if it is made at high pressure or temperature. DFT can also misrank two forms, as r²SCAN puts rutile above anatase, and hcp Co above bcc.", "The gap in r²SCAN is typically 20 to 30% too narrow, by our tests."], "caution": "Some of these results are doubtful; see the notes after them.", "structure": {"cell": {"a": 8.903, "c": 8.402}, "sites": [["Sr", "2a", 0, 0, 0], ["Sr", "2b", "1/3", "2/3", 0.0166], ["Sr", "2b", "1/3", "2/3", 0.4787], ["Al", "6c", 0.016, 0.3392, 0.3125], ["Al", "6c", 0.02, 0.3364, 0.7049], ["O", "6c", 0.0937, 0.5515, 0.2401], ["O", "6c", 0.0945, 0.3676, 0.5083], ["O", "6c", 0.1112, 0.2309, 0.2207], ["O", "6c", 0.2083, 0.4183, 0.8214]], "relaxed_in": "r²SCAN", "starting_structure": "a calculated one from the Materials Project"}, "values": {"electron_frohlich_coupling": 3.23, "electron_polaron_binding_meV": 157, "electron_polaron_mass_m_e": 0.86, "hole_frohlich_coupling": 9.41, "hole_polaron_binding_meV": null, "hole_polaron_mass_m_e": null, "mean_longitudinal_polar_phonon_meV": 46}, "ground_state": {"method": "r²SCAN", "program": "dft", "energy_above_hull_meV_per_atom": 7, "magnetic_order": "none"}, "notes_on_the_results": {"notes": ["ε∞ is 2.75 and ε₀ is 10.1, and 1/ε∞ − 1/ε₀, as a mean over directions, is 0.264. The longitudinal polar modes that screen most lie between 15 and 115 meV. One mean stands for them only roughly.", "Electrons, at Γ: the conductivity mass is 0.43, and α uses ⟨√m⟩² = 0.43. Summed over the polar modes, α is 3.23, and with a mean phonon of 46 meV the length √(ħ/2mω) is 13.8 Å. The polaron is bound by 157 meV, and its mass is 0.86.", "Holes, at Γ: the conductivity mass is 3.2, and α uses ⟨√m⟩² = 3.7. Summed over the polar modes, α is 9.41, and with a mean phonon of 46 meV the length √(ħ/2mω) is 4.7 Å. The polaron is bound by 568 meV, and its mass is 670. With the band's anisotropy, the coupling is taken to add to the polaron's mass as α = 11.32 would in a round band. By direction and band, the masses run from about 1.5 to 6.1 or more, so one mass stands for them only roughly. The polaron's binding and mass count as no value, since so strongly coupled a carrier may well trap itself and hop, which a large polaron's model doesn't describe.", "The remaining notes are on the crystal's structure and ground state.", "The crystal lies 7 meV per atom above another structure of this formula, a measured one (COD 2002284) in space group P2_1."]}, "run_times": {"this_property": ["r²SCAN DFPT Γ-point phonons, permittivity and Born charges with their ground state (42 atoms, 3×3×3 k-mesh): 11 min on 16 vCPUs (AMD EPYC).", "r²SCAN single point with band energies (42 atoms, 3×3×3 k-mesh, bands at 49 k-points): 27 s on 16 vCPUs (AMD EPYC).", "Together these used 3.0 vCPU-hours."]}}